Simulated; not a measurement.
{"material": "amorphous SiO₂/largely crystalline HfO₂ with an oxide layer of 75% Dy and 25% La", "family": "dipole layers between amorphous silica and largely crystalline hafnia", "design": {"dopant": "La", "codopant": "Dy", "share": 75}, "added_cations_1e14_per_cm2": {"Dy": 5.44, "La": 1.81}, "method": "Learned potentials made this structure. NEP89 quenched the two films, and PET-MAD relaxed them, and then, with every mass set to 25 u, melted the middle of the stack at 5000 K, held it at 3200 K for 4.5 ps, cooled it to 1400 K in 9 ps and then to 100 K, and relaxed it. r²SCAN in our DFT code at 500 eV (PAW, Γ point, dipole correction) then relaxed it for up to 12 steps, towards 0.12 eV/Å. Atoms tagged 0 stayed where the potentials put them, and those tagged 2 moved as one body. The undoped stacks' and crystalline oxides' values were calculated beforehand in our DFT code, with the same PAW files. A threshold shift is the vacuum step of a blank, which is the same stack with a layer of HfO₂, less this stack's. The learned potential is poor for open 4f shells, so it melted Y in place of Dy, and only the DFT relaxation tells the two apart. There Dy is trivalent, with its 4f electrons held in the core, so their levels are left out of the gap.", "check_against_measurements": "This method missed its check: for six elements, differences between mean shifts were 0.32 V off, where 0.25 was allowed and predicting no change gives 0.44. That supports a large change's direction, and not its size. The other quantities are unchecked. Measured with Dy alone, in other stacks: about −0.25 V from a 1 nm cap, of which an unknown share reached the interface (Van Elshocht et al., Journal of Vacuum Science and Technology B 27, 209, 2009).", "limits": "There is no silicon channel, gate metal or fixed charge, and the layer was put at the interface by hand. The potentials have no explicit long-range electrostatics. PET-MAD's energies favour large dipoles more than r²SCAN's do, so it probably exaggerates differences between layers. The slab's free faces can set its gap. The melt's height is fixed by an assumed volume for each oxide, which the added thickness mostly repeats.", "note": "This is one small glass. Its step scatters from glass to glass by 0.6 to 1.2 V, depending on the layer, so only the mean of many is a prediction. A state's shares are as our DFT code divides it among the atoms, and another division would give other shares.", "caution": "Some of these results are doubtful; see the notes after them.", "zero_of_the_shifts": "The blank only adds HfO₂ to HfO₂, which should shift nothing, yet its vacuum step lies 0.26 ± 0.05 V from that of the stack with no layer, for an unknown cause. So the zero of these shifts is unsure by about that much, and those from the blank were mostly more negative than the measured ones.", "threshold_shift_of_all_cells_V": {"mean": -0.403, "standard_error": 0.076, "cells": 128, "mean_from_the_stack_with_no_layer": -0.138}, "r2SCAN": {"vacuum_step_hafnia_less_silica_eV": -1.291, "slab_gap_eV": 4.441, "highest_filled_state_shares": {"Si": 0.0, "O": 0.94, "Hf": 0.05, "Dy": 0.0, "La": 0.0}, "lowest_empty_state_shares": {"Si": 0.0, "O": 0.4, "Hf": 0.6, "Dy": 0.0, "La": 0.0}, "threshold_shift_V": -0.542, "largest_force_left_eV_per_angstrom": 1.711, "dopants": {"Dy": {"effective_coordination_number": 5.1, "oxygen_bond_angstrom": 2.256, "share_of_its_oxygens_on_Si": 0.54, "share_of_its_oxygens_on_Hf": 0.46}, "La": {"effective_coordination_number": 5.72, "oxygen_bond_angstrom": 2.453, "share_of_its_oxygens_on_Si": 0.54, "share_of_its_oxygens_on_Hf": 0.54}}, "Si_O_Si_bridges": 40, "oxygens_on_one_Si": 16, "O_O_bonds": 0}, "structure_from_the_learned_potentials": {"cell_angstrom": [10.5, 10.5, 30.0], "elements": "Si O O O O Si O Si O O O O O O O O Si O O O O Si Si O Si Si Si Si O O O O O O O O O Si O O O Si Si O O O Si O Si Si Si Si O O Si O O O O O O O Si Si O O Si Si O Si O O Hf O O O Hf O O Hf O Hf Hf Hf O O O Hf Hf Hf O O O O O O O O O O O Hf O Hf Hf O O O Hf Hf O Hf O Hf O O O O O Hf Hf O O O O O Hf O O O O Hf Hf O Hf O O O O O O O Hf Hf Dy O O Dy Dy O Dy La O Dy O O O O O O O O La Dy", "tags": "11111001100110100000000001110111011111111100100110011011011010110000000121211111112121121212121212212222112111111121222221222111221221112222122211111111111111111111", "positions_angstrom": [[5.307, 0.481, 14.674], [5.271, 3.894, 11.402], [4.921, 0.402, 16.308], [6.804, 0.924, 14.53], [4.0, 0.1, 10.58], [8.188, 0.898, 7.125], [1.486, 5.811, 5.476], [4.474, 1.55, 17.398], [10.034, 3.14, 12.126], [5.612, 6.841, 7.473], [10.018, 4.666, 8.736], [8.279, 4.637, 13.45], [10.02, 0.515, 12.105], [2.063, 1.444, 8.096], [7.829, 8.805, 16.464], [3.98, 1.221, 6.148], [5.26, 0.381, 6.718], [0.76, 6.857, 7.792], [5.217, 0.581, 8.319], [10.128, 4.132, 6.229], [8.543, 2.496, 7.452], [6.962, 6.324, 8.271], [1.515, 7.2, 6.385], [6.756, 0.891, 6.313], [4.861, 9.972, 9.427], [2.708, 6.212, 11.171], [10.258, 9.627, 11.288], [1.79, 5.275, 13.961], [9.312, 0.175, 6.151], [5.759, 4.755, 14.355], [4.221, 6.152, 10.664], [2.468, 5.118, 12.419], [3.102, 7.544, 6.599], [4.721, 9.575, 14.133], [9.463, 2.614, 14.75], [5.995, 9.74, 20.734], [6.284, 9.413, 10.056], [0.374, 1.84, 11.631], [1.068, 10.013, 10.33], [0.356, 1.852, 9.959], [6.521, 5.511, 9.596], [9.58, 3.693, 13.576], [1.259, 4.335, 6.19], [4.125, 8.691, 8.734], [1.622, 5.821, 10.044], [7.865, 5.227, 7.406], [2.407, 1.551, 6.466], [4.03, 0.674, 18.715], [7.125, 7.401, 16.037], [0.943, 5.465, 8.613], [9.067, 4.085, 7.484], [7.752, 9.161, 9.431], [0.099, 8.427, 12.338], [0.387, 9.993, 8.015], [1.488, 8.105, 13.095], [0.631, 2.8, 16.918], [1.448, 0.438, 5.77], [8.935, 9.144, 10.528], [7.438, 6.882, 14.51], [7.754, 7.709, 8.704], [1.825, 1.778, 12.384], [8.077, 10.421, 8.47], [5.648, 5.376, 10.941], [6.97, 5.592, 13.629], [0.643, 8.482, 5.833], [5.111, 9.277, 6.394], [0.287, 9.986, 6.392], [4.492, 8.036, 7.277], [2.027, 2.975, 5.732], [0.948, 0.635, 9.016], [1.867, 4.512, 7.693], [6.455, 6.103, 12.17], [8.448, 9.742, 22.985], [0.234, 6.56, 16.909], [4.567, 9.735, 24.472], [8.748, 4.593, 18.922], [10.15, 4.586, 20.394], [3.48, 8.097, 18.776], [10.131, 10.433, 15.698], [1.767, 6.432, 18.243], [6.3, 7.826, 19.198], [4.661, 8.107, 20.384], [0.613, 0.981, 24.082], [5.039, 1.023, 20.477], [7.333, 0.993, 22.702], [0.723, 4.667, 18.533], [8.883, 7.992, 18.9], [5.865, 0.988, 24.096], [2.27, 9.81, 19.056], [3.205, 6.226, 22.991], [3.464, 9.786, 20.826], [1.758, 9.728, 24.51], [3.414, 2.661, 20.75], [4.568, 6.23, 24.473], [0.782, 6.309, 20.409], [1.76, 6.226, 24.51], [0.671, 2.867, 20.336], [7.013, 6.242, 24.524], [1.763, 2.727, 24.509], [0.782, 9.794, 20.641], [4.618, 4.486, 22.508], [0.616, 7.979, 24.087], [4.614, 0.983, 22.51], [0.615, 4.479, 24.086], [7.279, 2.976, 19.024], [6.694, 0.959, 19.039], [4.57, 2.738, 24.465], [3.873, 6.251, 20.868], [1.825, 2.952, 18.535], [10.23, 8.046, 20.458], [1.246, 1.026, 18.86], [10.146, 0.985, 20.23], [5.913, 2.846, 20.607], [7.625, 6.319, 19.047], [9.86, 0.993, 22.498], [3.26, 4.587, 18.683], [9.865, 7.987, 22.503], [4.618, 7.978, 22.513], [9.818, 9.742, 24.456], [5.864, 4.488, 24.098], [8.451, 6.242, 22.991], [2.156, 9.784, 16.912], [7.336, 7.99, 22.705], [7.013, 2.74, 24.518], [7.01, 9.74, 24.515], [0.935, 8.268, 18.732], [4.489, 4.35, 20.353], [8.719, 9.733, 20.896], [2.087, 0.978, 22.694], [9.819, 6.236, 24.464], [8.646, 6.276, 20.868], [8.449, 2.743, 22.987], [3.204, 9.729, 22.993], [8.162, 2.837, 17.222], [7.516, 9.635, 19.313], [2.99, 6.544, 16.666], [9.862, 4.49, 22.502], [2.091, 7.977, 22.701], [7.335, 4.495, 22.707], [2.087, 4.478, 22.696], [8.653, 2.596, 20.638], [9.821, 2.738, 24.458], [5.866, 7.986, 24.1], [3.203, 2.73, 22.988], [3.666, 8.546, 15.974], [4.256, 1.544, 13.936], [2.502, 7.681, 11.861], [9.709, 4.44, 16.8], [10.074, 8.715, 17.012], [5.521, 7.344, 16.261], [3.296, 0.051, 12.488], [4.693, 5.021, 16.678], [6.104, 4.929, 19.128], [4.243, 3.596, 13.206], [1.562, 6.877, 14.154], [7.735, 6.167, 16.988], [9.174, 0.193, 18.543], [5.485, 2.775, 17.664], [2.034, 9.381, 13.892], [3.114, 2.284, 16.93], [0.305, 4.663, 14.145], [2.89, 4.471, 14.799], [1.383, 1.211, 15.458], [8.348, 1.074, 16.001]]}, "structure_after_r2SCAN": {"cell_angstrom": [10.5, 10.5, 30.0], "elements": "Si O O O O Si O Si O O O O O O O O Si O O O O Si Si O Si Si Si Si O O O O O O O O O Si O O O Si Si O O O Si O Si Si Si Si O O Si O O O O O O O Si Si O O Si Si O Si O O Hf O O O Hf O O Hf O Hf Hf Hf O O O Hf Hf Hf O O O O O O O O O O O Hf O Hf Hf O O O Hf Hf O Hf O Hf O O O O O Hf Hf O O O O O Hf O O O O Hf Hf O Hf O O O O O O O Hf Hf Dy O O Dy Dy O Dy La O Dy O O O O O O O O La Dy", "tags": "11111001100110100000000001110111011111111100100110011011011010110000000121211111112121121212121212212222112111111121222221222111221221112222122211111111111111111111", "positions_angstrom": [[4.844, 0.848, 14.475], [5.35, 4.048, 11.482], [4.562, 0.767, 16.121], [6.204, 1.588, 14.294], [3.956, 0.112, 10.549], [8.188, 0.898, 7.125], [1.486, 5.811, 5.476], [4.086, 1.993, 17.108], [9.698, 3.276, 11.852], [5.612, 6.841, 7.473], [10.018, 4.666, 8.736], [8.517, 5.18, 13.368], [9.586, 0.6, 11.798], [2.063, 1.444, 8.096], [7.424, 9.296, 16.25], [3.98, 1.221, 6.148], [5.26, 0.381, 6.718], [0.76, 6.857, 7.792], [5.217, 0.581, 8.319], [10.128, 4.132, 6.229], [8.543, 2.496, 7.452], [6.962, 6.324, 8.271], [1.515, 7.2, 6.385], [6.756, 0.891, 6.313], [4.861, 9.972, 9.427], [2.747, 6.238, 11.096], [10.145, 9.682, 11.241], [1.814, 5.203, 13.726], [9.312, 0.175, 6.151], [5.98, 5.112, 14.33], [4.254, 6.267, 10.582], [2.582, 5.1, 12.268], [3.102, 7.544, 6.599], [4.508, 9.903, 13.928], [9.07, 2.934, 14.465], [5.654, 10.167, 20.418], [6.28, 9.422, 10.065], [0.02, 1.915, 11.466], [1.037, 10.087, 10.382], [0.228, 1.868, 9.818], [6.527, 5.486, 9.562], [9.488, 3.928, 13.318], [1.259, 4.335, 6.19], [4.125, 8.691, 8.734], [1.639, 5.832, 10.005], [7.865, 5.227, 7.406], [2.407, 1.551, 6.466], [3.595, 1.28, 18.493], [6.856, 7.857, 15.741], [0.943, 5.465, 8.613], [9.067, 4.085, 7.484], [7.728, 9.155, 9.409], [0.022, 8.589, 12.368], [0.387, 9.993, 8.015], [1.388, 8.04, 13.026], [0.25, 3.177, 16.571], [1.448, 0.438, 5.77], [8.958, 8.993, 10.437], [7.412, 7.383, 14.267], [7.754, 7.709, 8.704], [1.357, 1.721, 12.362], [8.077, 10.421, 8.47], [5.67, 5.498, 10.916], [7.072, 5.991, 13.503], [0.643, 8.482, 5.833], [5.111, 9.277, 6.394], [0.287, 9.986, 6.392], [4.492, 8.036, 7.277], [2.027, 2.975, 5.732], [0.948, 0.635, 9.016], [1.867, 4.512, 7.693], [6.522, 6.354, 12.03], [8.097, 10.175, 22.668], [-0.12, 6.944, 16.61], [4.216, 10.168, 24.155], [8.344, 4.974, 18.593], [9.749, 4.916, 20.075], [3.407, 8.889, 18.34], [9.736, 10.789, 15.352], [1.337, 6.719, 17.948], [5.998, 8.21, 18.944], [4.334, 8.577, 20.046], [0.263, 1.414, 23.766], [4.693, 1.454, 20.195], [6.982, 1.426, 22.385], [0.279, 4.98, 18.209], [8.597, 8.396, 18.594], [5.514, 1.421, 23.779], [1.932, 10.264, 18.758], [2.854, 6.659, 22.674], [3.103, 10.214, 20.534], [1.408, 10.161, 24.193], [3.062, 3.104, 20.515], [4.217, 6.663, 24.156], [0.402, 6.643, 20.062], [1.409, 6.659, 24.193], [0.313, 3.232, 20.037], [6.662, 6.675, 24.207], [1.412, 3.16, 24.192], [0.429, 10.196, 20.323], [4.267, 4.919, 22.191], [0.265, 8.412, 23.77], [4.263, 1.416, 22.194], [0.264, 4.912, 23.769], [6.899, 3.383, 18.702], [6.336, 1.374, 18.732], [4.22, 3.171, 24.148], [3.501, 6.72, 20.481], [1.441, 3.302, 18.19], [9.918, 8.427, 20.152], [0.825, 1.408, 18.528], [9.764, 1.363, 19.912], [5.537, 3.287, 20.266], [7.304, 6.734, 18.755], [9.51, 1.426, 22.182], [2.856, 4.922, 18.395], [9.514, 8.42, 22.186], [4.267, 8.411, 22.196], [9.467, 10.175, 24.14], [5.513, 4.921, 23.781], [8.1, 6.675, 22.674], [1.73, 10.215, 16.641], [6.985, 8.423, 22.389], [6.663, 3.172, 24.201], [6.659, 10.172, 24.198], [0.732, 8.606, 18.483], [4.101, 4.789, 20.041], [8.367, 10.169, 20.564], [1.736, 1.411, 22.378], [9.468, 6.669, 24.147], [8.308, 6.682, 20.559], [8.098, 3.176, 22.67], [2.853, 10.162, 22.676], [7.831, 3.163, 16.93], [7.162, 10.046, 18.965], [2.716, 6.969, 16.536], [9.511, 4.923, 22.185], [1.74, 8.41, 22.384], [6.984, 4.928, 22.39], [1.736, 4.911, 22.379], [8.291, 3.034, 20.331], [9.47, 3.171, 24.142], [5.516, 8.419, 23.783], [2.852, 3.163, 22.671], [3.384, 8.956, 15.881], [3.69, 1.748, 13.744], [2.41, 7.684, 11.782], [9.284, 4.777, 16.482], [9.818, 9.154, 16.73], [5.256, 7.731, 15.837], [2.956, 0.12, 12.331], [4.487, 5.498, 16.479], [5.731, 5.357, 18.798], [4.602, 3.652, 13.364], [1.286, 6.696, 13.883], [7.414, 6.623, 16.716], [8.811, 0.584, 18.191], [5.144, 3.19, 17.289], [1.983, 9.249, 13.872], [2.73, 2.662, 16.587], [0.45, 4.37, 13.812], [2.973, 4.688, 14.654], [1.034, 1.608, 15.102], [7.949, 1.423, 15.679]]}, "notes_on_the_results": {"known_limit": "Where our DFT code holds a lanthanide's 4f shell in the core, it uses pslibrary's PAW files with an added f projector. That projector was set by agreement with VASP, so a repeat in VASP isn't wholly independent. "}, "run_times": ["melt and quench of 2 cells with the learned potential PET-MAD, 64 runs (164 atoms): 2,496 to 7,906 s each on 4 vCPUs (AMD EPYC, Intel Xeon).", "r²SCAN relaxation in our DFT code, 128 runs (164 atoms): 144 to 1,318 s each on 16 vCPUs (AMD EPYC, Intel Xeon).", "HSE06 single point in our DFT code, 4 runs (164 atoms): 440 to 667 s each on 16 vCPUs (AMD EPYC)."]}